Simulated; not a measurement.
{"formula": "NaGaCl4", "space_group": "P2_12_12_1", "property": "large polarons", "method": {"name": "r²SCAN+rVV10, by Fröhlich's model and Feynman's solution of it, from the band masses, the Born charges and the vibrations at Γ, with the response to a field in r²SCAN", "program": "dft", "known_error": "In our tests on six simple semiconductors and halides, the electrons' coupling lay within 20% of the value that follows from measurements in five (listed by Devreese, arXiv:cond-mat/0004497) and was half of it in CuCl (whose measured phonon we took from memory), and holes, edges of d or f bands and compounds of Pb, Bi or Po weren't tested."}, "notes": ["Masses are in electron masses, at the polar phonons' energy from each band edge, and α is the Fröhlich coupling. The model leaves out short-range forces, which can trap a carrier whatever its α.", "Here k is in the reciprocal vectors of the cell that is given.", "The remaining notes are on the crystal's structure and ground state.", "The gap of a halide in r²SCAN+rVV10 is typically 25 to 35% too narrow, by our tests."], "values": {"electron_frohlich_coupling": 3.79, "electron_polaron_binding_meV": 92, "electron_polaron_mass_m_e": 1.3, "hole_frohlich_coupling": null, "hole_polaron_binding_meV": null, "hole_polaron_mass_m_e": null, "mean_longitudinal_polar_phonon_meV": 23}, "structure": {"cell": {"a": 6.125, "b": 9.675, "c": 10.06}, "sites": [["Na", "4a", 0.0594, 0.0373, 0.3684], ["Ga", "4a", 0.0339, 0.7369, 0.7128], ["Cl", "4a", 0.1371, 0.5586, 0.5966], ["Cl", "4a", 0.1722, 0.7293, 0.913], ["Cl", "4a", 0.1751, 0.9246, 0.6245], ["Cl", "4a", 0.1769, 0.7568, 0.2844]], "relaxed_in": "r²SCAN+rVV10", "starting_structure": "a calculated one from the Materials Project"}, "ground_state": {"method": "r²SCAN+rVV10", "program": "dft", "energy_above_hull_meV_per_atom": 0, "magnetic_order": "none"}, "notes_on_the_results": {"notes": ["ε∞ is 2.69 and ε₀ is 5.90, and 1/ε∞ − 1/ε₀, as a mean over directions, is 0.202. The longitudinal polar modes that screen most lie between 10 and 49 meV. One mean stands for them only roughly.", "Electrons, at Γ: the conductivity mass is 0.55, and α uses ⟨√m⟩² = 0.55. Summed over the polar modes, α is 3.79, and with a mean phonon of 23 meV the length √(ħ/2mω) is 17.3 Å. The polaron is bound by 92.2 meV, and its mass is 1.3.", "Holes, at Γ: the conductivity mass is 0.79, and α uses ⟨√m⟩² = 4.3, over 3 bands. Summed over the polar modes, α is 10.55, and with a mean phonon of 23 meV the length √(ħ/2mω) is 6.2 Å. The polaron is bound by 338 meV, and its mass is 11. With the band's anisotropy, the coupling is taken to add to the polaron's mass as α = 6.97 would in a round band. The bands' mixing, which is left out, would make the polaron heavier. By direction and band, the masses run from about 0.63 to 29 or more, so one mass stands for them only roughly. The polaron's binding and mass are unsure, since so strongly coupled a carrier may well trap itself and hop, which a large polaron's model doesn't describe. None of these numbers for the holes counts as a value, since in some directions their band turns back short of the energy at which its mass is fitted, which can make the conductivity mass several times too light, and since in r²SCAN+rVV10 another valley at a point near k = (0, 0.5, 0.12), or a flat stretch of the band, lies within 0.05 eV of their edge, and the model leaves that out."]}, "run_times": {"this_property": ["r²SCAN+rVV10 finite-difference Γ-point phonons with their ground state (24 atoms, 16 k-points): 2.6 min on 16 vCPUs (AMD EPYC).", "r²SCAN DFPT permittivity and Born charges with their ground state (24 atoms, 16 k-points, further k-points of its own for the field's response): 18 s on 16 vCPUs (AMD EPYC).", "r²SCAN+rVV10 single point with band energies, 3 runs (24 atoms, 16 k-points): from 10 s (bands at 7 k-points) to 29 s (bands at 56 k-points) on 16 vCPUs (AMD EPYC), summing to 50 s.", "r²SCAN+rVV10 single point with band energies (24 atoms, 16 k-points, bands at 4 k-points): 20 s on 4 vCPUs (AMD EPYC).", "Together these used 61 vCPU-minutes."]}}